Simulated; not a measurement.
{"formula": "Sb3AsS6", "space_group": "Pmc2_1", "property": "Seebeck coefficient against doping and temperature", "of": {"carriers": "electrons"}, "method": {"name": "Boltzmann equation at a constant relaxation time, on r²SCAN's bands with spin–orbit coupling and without rVV10", "program": "The DFT code and BoltzTraP2 26.3.1", "known_error": "In our only tests with gaps over 1 eV in r²SCAN, on three oxides and TiCoSb, whose gaps reach 2.2 eV, it fell short of all 14 measured coefficients, typically by a third. Our checks add no k-points between the lines that a note describes, so a value can occasionally be off by several times what they show, above all where many bands cross near an edge, as in a supercell."}, "notes": ["Each mass is that of one parabolic band with as many electrons and the same conductivity or Seebeck coefficient. Those are of the electrons alone, and count the undoped crystal's own among them.", "While one sign of carrier conducts, the coefficient depends on how the relaxation time changes with energy, and not on its length. The second set of values has scattering in proportion to the density of states, which in doped crystals missed measurements by more, nearly always falling short, and sometimes had the wrong sign.", "The highest power factor is sought among the dopings of 10¹⁷ to 10²¹ per cm³ that give the coefficient the carriers' own sign, and leave the Fermi level within 0.5 eV of the gap.", "Doping only moves the Fermi level in the static crystal's bands, which is crude at 10²¹ per cm³. Phonon drag and polarons are left out, and whether the crystal can be so doped or so heated isn't calculated.", "The remaining notes are on the crystal's structure and ground state.", "Without spin–orbit coupling, a narrow gap in r²SCAN+rVV10 of a compound of Sb, Te, Hg or Tl can be too wide as well as too narrow."], "caution": "Some of these results are doubtful; see the notes after them.", "values": {"net_doping_per_cm3": [1e+18, 1e+19, 1e+20, 1e+21], "seebeck_coefficient_microvolt_per_K": {"300 K": [-444, -250, -90, -26], "600 K": [-539, -342, -162, -43], "900 K": [-551, -399, -212, -58]}, "seebeck_coefficient_with_scattering_by_density_of_states_microvolt_per_K": {"300 K": [-393, -200, -43, -30], "600 K": [-477, -280, -101, -45], "900 K": [-521, -337, -153, -52]}, "seebeck_coefficient_by_axis_microvolt_per_K": {"a": {"300 K": [-444, -251, -94, -28], "600 K": [-545, -349, -171, -47], "900 K": [-568, -409, -222, -61]}, "b": {"300 K": [-440, -245, -76, -12], "600 K": [-509, -311, -118, 11], "900 K": [-476, -346, -149, -6]}, "c": {"300 K": [-443, -250, -87, 1], "600 K": [-532, -335, -151, -6], "900 K": [-494, -380, -190, -22]}}, "conductivity_over_relaxation_time_1e18_per_ohm_m_s": {"300 K": [0.058, 0.58, 5.0, 29], "600 K": [0.049, 0.48, 4.3, 28], "900 K": [0.047, 0.41, 3.8, 27]}, "conductivity_over_relaxation_time_by_axis_1e18_per_ohm_m_s": {"a": {"300 K": [0.13, 1.3, 11, 80], "600 K": [0.11, 1.1, 10, 78], "900 K": [0.11, 0.99, 9.4, 74]}, "b": {"300 K": [0.029, 0.28, 2.3, 2.8], "600 K": [0.021, 0.21, 1.7, 2.7], "900 K": [0.017, 0.15, 1.2, 2.7]}, "c": {"300 K": [0.014, 0.14, 1.2, 4.1], "600 K": [0.012, 0.11, 1.0, 4.0], "900 K": [0.011, 0.092, 0.83, 3.7]}}, "undoped_seebeck_coefficient_microvolt_per_K": {"600 K": -531, "900 K": -369}, "undoped_seebeck_coefficient_with_scattering_by_density_of_states_microvolt_per_K": {"600 K": -850, "900 K": -576}, "undoped_seebeck_coefficient_by_axis_microvolt_per_K": {"a": {"600 K": -630, "900 K": -430}, "b": {"600 K": -340, "900 K": -184}, "c": {"600 K": null, "900 K": -136}}, "undoped_conductivity_over_relaxation_time_1e18_per_ohm_m_s": {"600 K": 0.00039, "900 K": 0.018}, "undoped_conductivity_over_relaxation_time_by_axis_1e18_per_ohm_m_s": {"a": {"600 K": 0.00085, "900 K": 0.041}, "b": {"600 K": 0.00019, "900 K": 0.0074}, "c": {"600 K": 0.00012, "900 K": 0.005}}, "undoped_carriers_of_each_sign_per_cm3": {"600 K": 6300000000000000.0, "900 K": 3.4e+17}, "fermi_level_above_the_conduction_band_bottom_eV": {"300 K": [-0.07, -0.01, 0.1, 0.37], "600 K": [-0.2, -0.08, 0.07, 0.37], "900 K": [-0.35, -0.18, 0.02, 0.36]}, "conductivity_mass_in_electron_masses": {"300 K": [0.48, 0.49, 0.56, 0.97], "600 K": [0.58, 0.58, 0.65, 1.0], "900 K": [0.68, 0.69, 0.74, 1.0]}, "seebeck_mass_in_electron_masses": {"300 K": [0.68, 0.68, 0.69, 0.86], "600 K": [0.71, 0.71, 0.74, 0.73], "900 K": [0.74, 0.75, 0.76, 0.65]}, "highest_power_factor_over_relaxation_time_1e10_W_per_m_K2_s": {"300 K": 4.6, "600 K": 11, "900 K": 19}, "doping_at_that_power_factor_per_cm3": {"300 K": 4e+19, "600 K": 1e+20, "900 K": 2e+20}, "seebeck_coefficient_at_that_power_factor_microvolt_per_K": {"300 K": -146, "600 K": -147, "900 K": -154}, "gap_of_these_bands_eV": 1.04}, "structure": {"cell": {"a": 3.766, "b": 11.061, "c": 11.528}, "sites": [["Sb", "2a", 0, 0.0827, 0], ["Sb", "2a", 0, 0.2861, 0.3198], ["Sb", "2b", 0.5, 0.2232, 0.6129], ["As", "2b", 0.5, 0.4296, 0.9162], ["S", "2a", 0, 0.0628, 0.6706], ["S", "2a", 0, 0.3148, 0.8452], ["S", "2a", 0, 0.3834, 0.512], ["S", "2b", 0.5, 0.1324, 0.4167], ["S", "2b", 0.5, 0.1965, 0.0947], ["S", "2b", 0.5, 0.4495, 0.257]], "relaxed_in": "r²SCAN+rVV10", "starting_structure": "a calculated one from the Materials Project"}, "ground_state": {"method": "r²SCAN+rVV10", "program": "dft", "energy_above_hull_meV_per_atom": 20, "magnetic_order": "none"}, "notes_on_the_results": {"notes": ["The undoped crystal's own electrons and holes change the coefficient by 10 μV/K or more up to 10¹⁸ per cm³ at 900 K, and the second set's often at heavier doping and lower temperature too. Those values hang on the gap, and on giving electrons and holes the same relaxation time. r²SCAN usually makes a gap too narrow. HSE06 gives these bands a gap of 1.42 eV.", "The bands have a gap of 1.04 eV, against a gap of 1.05 eV without spin–orbit coupling.", "Within 0.3 eV of their bottom, the conduction bands have minima at the zone-boundary point k = (0, 0.5, 0) (one valley) and at the zone-boundary point k = (0, 0.5, 0.5) (one valley, in one spin–orbit branch, 0.14 eV higher). Here k is in the reciprocal axes of the conventional cell. Valleys with a barrier of under 15 meV between them count as one. Where the coupling parts the spins, a valley that is named for a point may lie beside it. Where two bands cross, the interpolation can make the crossing look like a valley.", "The sums count the calculated bands' states within 1.2 eV of the band edges, with BoltzTraP2's limit on the Fermi function's argument (fd._FD_XMAX) set to 60. For the second set, our script finds the mean squared velocity at each energy in bins of 0.005 meV, on up to eight randomly shifted k-meshes.", "BoltzTraP2 interpolated the bands from 200 k-points that symmetry leaves distinct, and misses further points near the edges by about 2 meV. The crystal's lattice planes lie up to 11.5 Å apart, so each k-point near a band edge was put on a line of 12 across the zone, at right angles to those planes. As a check, the sums were repeated with lines of half as many, and with a Fourier series that is smoother from one line to the next, each time with other random shifts. That changes the given tables of Seebeck coefficients and conductivities by 5% or less, with a coefficient's size taken as at least 86 μV/K and at most 500. Any that it changes by over 5%, or doesn't give, is null, as is an axis's coefficient wherever its conductivity is. So is any mass or power factor that rests on one, or itself changes by over 10%, or whose best doping isn't settled.", "The undoped values hang on the gap, and the coefficient above all on the assumption that electrons and holes have the same relaxation time. At 600 K they hold only for a perfect crystal, since a real one's defects can outnumber so few carriers. At 300 K so few carriers cross the gap that they aren't given.", "The values without an axis are for grains of all orientations side by side. It can conduct under 5% as well along b as it does at best, so the coefficient there is of little use, and a few carriers of the other sign can set it."]}, "run_times": {"this_property": ["r²SCAN single point, 2 runs (20 atoms): 19 s (20 k-points) and 45 s (90 k-points) on 4 vCPUs (Intel Xeon).", "r²SCAN single point with band energies (20 atoms, 20 k-points, bands at 60 k-points): 15 s on 16 vCPUs (AMD EPYC).", "r²SCAN single point with band energies, 2 runs (20 atoms, 20 k-points): 26 s (bands at 26 k-points) and 27 s (bands at 19 k-points) on 4 vCPUs.", "r²SCAN+SOC single point with band energies, 3 runs (20 atoms, 20 k-points): from 32 s (bands at 24 k-points) to 80 s (bands at 73 k-points) on 16 vCPUs (AMD EPYC), summing to 2.7 min.", "r²SCAN+SOC single point with band energies (20 atoms, 20 k-points, bands at 95 k-points): 1.7 min on 16 vCPUs (Intel Xeon).", "BoltzTraP2, band interpolation and Boltzmann transport, 3 runs (20 atoms, 30 bands): from 18 s (127 irreducible k-points) to 31 s (200 irreducible k-points) on 4 vCPUs (AMD EPYC), summing to 74 s.", "BoltzTraP2, band interpolation and search for valleys (20 atoms, 30 bands, 111 irreducible k-points): 2 s on 4 vCPUs (AMD EPYC).", "Together these used 88 vCPU-minutes."]}}